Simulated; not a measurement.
{"formula": "Hf3GeO8", "space_group": "I-42m", "property": "point defect", "of": {"defect": "Al on Hf's site", "site": ["Hf", "4d", 0, 0.5, 0.25]}, "method": {"name": "r²SCAN supercell at one k-point, searched from several starting structures in PBEsol, relaxed in VASP, given its energies by single points in our DFT code, corrected for its size, and set against HSE06's band edges", "program": "VASP 6.6.1 for the supercells' structures, with our DFT code for their energies, our DFT code for the band edges and the permittivity, and pydefect 0.10.1 for the correction", "known_error": "Twenty-four acceptors' levels were 0.26 eV from measured ones on average, and mostly too deep, and localised holes were up to 0.8 eV too deep; formation energies were 0.5 eV off for Schottky and Frenkel pairs, nearly all in halides, and a like calculation of neutral oxygen vacancies was 0.8 eV off. All those tests but the oxygen vacancies' had VASP's energies for the supercells, and not our DFT code's. The cells weren't relaxed again in our DFT code, which would usually change the energies only slightly. A capture's relaxation and emission peak are more sensitive to that."}, "notes": ["The remaining notes are on the crystal's structure and ground state.", "The gap in r²SCAN is typically 20 to 30% too narrow, by our tests."], "caution": "Some of these results are doubtful; see the notes after them.", "values": {"host_band_gap_eV": 6.38, "stable_charges": [1, 0, -1], "transition_levels": [{"charges": "+1/0", "above_valence_band_eV": null, "below_conduction_band_eV": null}, {"charges": "0/-1", "above_valence_band_eV": 0.89, "below_conduction_band_eV": 5.5, "kind": "hole localised at the defect"}], "formation_energy_with_fermi_level_at_valence_band_top_eV": {"+1": null, "0": 2.08, "-1": 2.97}, "formation_energy_with_fermi_level_in_mid_gap_eV": -0.22, "growth_for_these_energies": {"favours_the_defect": "most", "chemical_potentials_from_elements_at_0_K_eV": {"Al": -6.62, "Hf": -9.21}, "in_equilibrium_with": ["the phases into which the crystal would decompose, in its place", "O₂ gas at 1000 K and 1 bar", "solid HfGeO₄ from the Materials Project", "solid Al₂O₃ from the Materials Project"]}, "unpaired_electrons": {"+1": null, "0": 1, "-1": 0}, "capture_of_a_carrier": {"charge_before": 0, "captures": "electron", "zero_phonon_line_eV": 5.5, "relaxation_energy_eV": 1.26, "mean_phonon_energy_meV": 49, "huang_rhys_factor": 25.5, "classical_barrier_to_nonradiative_capture_eV": 3.58, "emission_peak_if_radiative_eV": 4.24, "emission_width_at_300_K_eV": 0.68}}, "structure": {"cell": {"a": 4.984, "c": 10.442}, "sites": [["Hf", "2a", 0, 0, 0], ["Hf", "4d", 0, 0.5, 0.25], ["Ge", "2b", 0, 0, 0.5], ["O", "8i", 0.1966, 0.1966, 0.1599], ["O", "8i", 0.2148, 0.2148, 0.4113]], "relaxed_in": "r²SCAN", "starting_structure": "a calculated one from the Materials Project"}, "ground_state": {"method": "r²SCAN", "program": "our DFT code", "energy_above_hull_meV_per_atom": 12, "magnetic_order": "none"}, "notes_on_the_results": {"notes": ["Charges from +3 to −1 were calculated, in a supercell of 60 atoms whose images lie 9.5 Å apart. There, at one mean-value k-point, away from Γ, VASP relaxed 14 defect structures with PBEsol, and then, with r²SCAN, the best at each charge that the defect held. A relaxation stops, often at its first step in the second functional, once it is predicted to gain under 4 meV more in the first or 8 meV in the second, and that gain is counted. One that runs out of steps may have up to 50 meV left. The size correction (after Kumagai and Oba) uses a static permittivity of 15 to 26 by axis. Of two sites it is on the one that is lowest at a charge of −1, by 1.59 eV in PBEsol. Its other charges were started only there, and on another site its levels may differ.", "Aligned by the mean electrostatic potential, HSE06's valence-band top lies 0.73 eV below r²SCAN's, and its conduction-band bottom 0.47 eV above r²SCAN's, whose gap is 5.18 eV with the supercell's settings. These values leave out spin–orbit coupling, which narrows the ground state's gap by 0.04 eV. Unless it is said below, a deep level stays put while those edges move, so its depth changes by that edge's shift.", "The formation energies and levels are from single points in our DFT code with r²SCAN, at the same k-point, on the structures that VASP relaxed: the perfect cell's and the defect's at charges of +2, +1 and −1, and also as the trapped hole distorts it. The elements' energies are our DFT code's too, as the chemical potentials are. The structures, the spins, the orbitals that decide which states count and the relaxation that follows a capture are VASP's. So are r²SCAN's own gap and band edges above, and the energy by which the perfect crystal traps a carrier, which therefore compares only roughly with the energies here.", "The level (+1/0) isn't settled, since if the localised hole comes out too deep, it comes out too near the valence band. At the level (0/−1) the hole is localised on a single O (one with 1 Al and 2 Hf neighbours). Its energy is taken from the orbital that it empties, in the distorted cell with that orbital filled, since r²SCAN would spread it out, and moves with the valence-band top from r²SCAN to HSE06.", "At a charge of −1, it has 4 O at 1.83 Å, where Hf had 8 O at 2.03 to 2.45 Å (of which 4 O are now 2.69 to 2.72 Å away). At a charge of +1, it has 5 O at 1.79 to 2.05 Å, where Hf had 8 O at 2.03 to 2.45 Å (of which 3 O are now 2.77 to 2.90 Å away), and lies 0.5 Å off the site, and one O atom has moved 1.4 Å off its site. At a charge of 0 the defect has the localised hole. 72% of its orbital is on one O, with 6% on another O nearby. The first O's bond to Al, of 1.83 Å, lengthens by 0.06 Å, and its 2 bonds to Hf, of 2.07 to 2.23 Å, lengthen by between 0.14 and 0.20 Å.", "These energies put the crystal 12 meV per atom above its competing phases of other formulas, which is within the functional's error, so it is taken as level with them, which narrows the chemical potentials' range or fixes them.", "At a charge of 0 the defect can capture an electron from the conduction-band bottom, which frees 5.50 eV. The atoms then move, by 3.1 amu^½ Å in mass-weighted distance, and give 1.26 eV to phonons, so the emission peaks at 4.24 eV. Of that relaxation, 0.41 eV is the correction for the cell's size, mostly for the ions' polarisation beyond it. The motion and its forces are only those within the cell. By the forces that set off that motion, the phonons' mean energy is 49 meV, and so the Huang–Rhys factor is 25. That makes the band 0.59 eV wide at half its height in the cold, and 0.68 eV at 300 K. The two states' parabolas cross 3.6 eV up, which is the classical barrier to capture without light. Any error in HSE06's gap passes into these energies. Stiff modes rule the phonons' mean energy, so the Huang–Rhys factor is a lower bound. The electron is taken from its band's edge, though by this method it first traps itself in this crystal, by 0.90 eV, which would lower the zero-phonon line by as much. In our tests in GaN, this method's emission peaks were 0.15 to 0.9 eV too low.", "By this method a hole also traps itself in the perfect crystal, by 0.49 eV, so no more than the rest of its depth binds it to the defect.", "O₂ is taken as no richer than at 1000 K and 1 bar, and all else is at 0 K. With the Fermi level less than 3.41 eV below the conduction-band bottom its energy is below zero, so it would form until it had pushed the Fermi level back.", "The charge 0 is stable by only 0.22 eV, which is within this method's error, so it may not be stable at all. This Al has no valence electron left to give once the defect's charge is −1, so at +1 the further holes are on the host's atoms, some of which may have formed a new bond. Only the nearest neighbours are listed, so longer bonds may be left out. HSE06 often makes so wide a gap too narrow, by a few tenths of an eV or, in the widest, by over 2 eV, so levels may lie further from one edge or both than is given, and one just inside the true gap may be missed. The edges' error also passes into the formation energies of charged states, and of those with a shallow or localised carrier.", "With two or more holes, this defect may have a lower structure than the search found, since two O atoms can then bond, and not every pair was tried. So the values that this is likeliest to change aren't given, and the others are for the structures that were found."]}, "run_times": {"this_property": ["Our DFT code, HSE06 single point with band energies (12 atoms, 75 k-points, bands at 6 k-points): 70 s on 16 vCPUs (AMD EPYC).", "Our DFT code, r²SCAN single point with band energies, 2 runs (12 atoms, 147 k-points): 12 s (bands at 4 k-points) and 15 s (bands at 15 k-points) on 4 vCPUs (Intel Xeon).", "Our DFT code, r²SCAN DFPT Γ-point phonons, permittivity and Born charges with their ground state (12 atoms, 75 k-points, further k-points of its own for the field's response): 65 s on 4 vCPUs (Intel Xeon 6975P-C).", "pydefect, finite-size charge corrections, 20 runs: 1 to 4 s each on 4 vCPUs, summing to 55 s.", "Our DFT code, r²SCAN single point, 5 runs (60 atoms, 1 k-point): from 36 s to 74 s (spin-polarised, charged cell) on 4 vCPUs (Intel Xeon), summing to 3.9 min.", "Its runs, timed or not, include those on the perfect crystal, and any on an element, but not those behind its hull of competing phases."]}}